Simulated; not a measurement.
{"step": "CHCCHCH2CHC* → CCHCH2CHC* + CH*", "face": "Pt(111)", "about": "Part of a network of reactions for the thermal atomic layer deposition of Pt on itself. The slab was cut from the crystal at rev-vdW-DF2's lattice (a = 3.954 Å), and is 6.8 Å thick, with its lowest 50% of atoms held. In rev-vdW-DF2's tests of this slab with Cl, CO and an adatom, a finer k-mesh than the energies' moved an energy of adsorption by up to 0.02 eV (1.5%), a wider cell (where the site was the same) by 0.03 eV (1.7%), and more held layers by 0.04 eV (2.7%), where the percentages are of those energies' mean size.", "method": "Plane-wave PAW DFT in our DFT code. rev-vdW-DF2 made the structures and vibrations, from starts that learned potentials proposed, and r²SCAN+rVV10, optB88-vdW and RPBE are single points on those structures. optB88-vdW is close kin to rev-vdW-DF2, so their agreement shows little, and RPBE has no dispersion, so it binds large fragments too weakly. A star marks what is adsorbed. Each fragment is alone in its cell on a clean face, where a film that grows is crowded and rough. Energies are electronic, with no zero-point energy unless they say so. The slab is Pt76, with its lowest 38 atoms held, in a cell of 1.29 nm² by 25 Å, with a dipole correction. Its k-mesh is 2×2 shifted for structures and 3×3 shifted for energies, which are extrapolated from a Gaussian smearing of 0.2 eV. Each energy had a search for lower electronic states. rev-vdW-DF2's also tested for a magnet, and the other methods have spin only where it found one. Wavenumbers are with the slab held still, so by the reduced mass the stretch of a bond to one of its atoms is too low, by up to about half where that atom is much the lighter. Reactants and products are each at their lowest found, and apart, from runs that aren't among those timed here. Atoms count as bonded within 1.22 times the sum of their covalent radii plus 0.1 Å, and hollows of different stacking aren't told apart.", "search": "The learned potential PET-MAD began 18 scans and 40 guesses with the bonds half made, and refined the lowest, which it also tried at 24 other places. Another learned potential climbed from 32 copies of the lowest tops. DFT tried 2 of the lowest paths, and a lower one may exist. Moves between sites and conformers are taken to be faster than the step. One calculator jumped between all these structures, which is the likely cause of any warning on its trajectory's energy.", "known_errors": ["Against 15 barriers of small molecules on Ru, Rh, Ir and NiAl, derived from measurements (three are those of functionals that match molecular beams, one of them RPBE), the mean absolute error was 0.41 eV (46% of the mean size) in rev-vdW-DF2, 0.50 (55%) in r²SCAN+rVV10, 0.35 (39%) in optB88-vdW and 0.16 (18%) in RPBE. On average rev-vdW-DF2 put the 7 from the gas 0.56 eV (77%) too low, the 5 splittings on the surface 0.29 eV (31%) too low and the 3 recombinations 0.28 eV (22%) too high. In rev-vdW-DF2, 29 differences between them of over 0.2 eV (0.87 on average) were 58% off, and 86% had the right sign. So rev-vdW-DF2 missed our pass mark (0.2 eV and 25%, with differences under 50% off and 85% right in sign). RPBE met it. Trends between faces are barely tested. No measured case had a halogen, a precursor or a large ligand, or was on Mo or a silicide.", "A random 162 steps were searched again on PET-MAD alone, about three times as hard and from another seed. In rev-vdW-DF2 its top was over 0.1 eV lower (about 14% of a typical barrier) in 24, and that much higher in 11. Only 10 of the lower ones were converged saddles that lead to the products, and those were at most 0.5 eV lower.", "As a test of the program alone, VASP made r²SCAN+rVV10 single points on the same structures for 1099 steps of smaller fragments without spin. Its barriers differed from our DFT code's by a mean 0.004 eV (0.6% of their mean size), and by at most 0.03."], "outcome": "The top is a saddle that was converged on DFT's forces, with a negative curvature along its mode. DFT relaxations from its two sides gave the structures before and after it. Those could stop at 0.05 eV/Å, so either may be a shelf and no true minimum.", "top_above_the_reactants_eV": {"rev-vdW-DF2": 0.93, "r²SCAN+rVV10": 0.84, "optB88-vdW": 1.03, "RPBE": 1.0, "range": "0.19 eV, 20% of their mean size (0.19 eV without RPBE)"}, "reaction_energy_eV": {"rev-vdW-DF2": -0.79, "r²SCAN+rVV10": -0.99, "optB88-vdW": -0.75, "RPBE": -0.79, "range": "0.24 eV, 29% of their mean size (0.24 eV without RPBE)", "signs": "agree"}, "rates": {"about": "By transition-state theory, at kT/h over the highest in free energy of the top and the two sides, with no tunnelling, diffusion or count of equivalent paths. Where two fragments meet, a constant is per site, and is to be multiplied by both coverages. The adsorbate's atoms vibrate harmonically on a rigid slab, with imaginary modes and those under 50 cm⁻¹ raised to that, which understates the entropy of what is loosely bound.", "°C": [200, 300, 400], "forward": {"rev-vdW-DF2_zero_point_change_to_the_top_eV": -0.06, "rev-vdW-DF2_prefactor_over_the_top_at_300_°C_per_s": "8.5e+12", "log10_rate_constant_per_s": {"rev-vdW-DF2": [3.6, 5.3, 6.5], "r²SCAN+rVV10": [4.6, 6.1, 7.1], "optB88-vdW": [2.5, 4.4, 5.7], "RPBE": [2.8, 4.6, 5.9], "range": [2.1, 1.7, 1.4], "range_without_RPBE": [2.1, 1.7, 1.4]}}, "backward": {"rev-vdW-DF2_zero_point_change_to_the_top_eV": -0.02, "rev-vdW-DF2_prefactor_over_the_top_at_300_°C_per_s": "7.8e+12", "log10_rate_constant_per_s": {"rev-vdW-DF2": [-5.2, -2.0, 0.2], "r²SCAN+rVV10": [-6.4, -3.0, -0.6], "optB88-vdW": [-5.9, -2.6, -0.3], "RPBE": [-6.1, -2.7, -0.4], "range": [1.2, 1.0, 0.8], "range_without_RPBE": [1.2, 1.0, 0.8]}}}, "in_rev-vdW-DF2": {"apart": {"CHCCHCH2CHC*": "C to 3 Pt; C to 1 Pt (×2); C to 2 Pt (×2)", "CH*": "C to 3 Pt", "CCHCH2CHC*": "C to 3 Pt (×2); C to 1 Pt (×2)"}, "along_the_path": {"before": {"eV_against_the_top_on_the_structures_mesh": -0.95, "parting_C9–C10_Å": 1.41, "bonded": "C to 3 Pt; C to 1 Pt (×2); C to 2 Pt (×2)"}, "top": {"eV_against_the_top_on_the_structures_mesh": 0.0, "parting_C9–C10_Å": 1.9, "bonded": "C to 3 Pt (×3); C to 1 Pt (×2)"}, "after": {"eV_against_the_top_on_the_structures_mesh": -0.12, "parting_C9–C10_Å": 2.35, "bonded": "C to 3 Pt (×3); C to 1 Pt (×2)"}}, "at_the_top": {"bonds_to_the_slab_Å": {"C1–Pt(s)": [1.97, 1.99, 2.12], "C2–Pt(s)": [2.2], "C7–Pt(s)": [2.2], "C9–Pt(s)": [2.04, 2.06, 2.08], "C10–Pt(s)": [1.98, 2.08, 2.08]}, "own_bonds_Å": {"C1–C2": 1.41, "C2–C4": 1.52, "C4–C7": 1.52, "C7–C9": 1.42, "C9–C10": 1.9}, "bader_charge_e": -0.39, "bader_charges_e": {"C1": -0.25, "C2": -0.03, "C4": 0.06, "C7": -0.02, "C9": -0.25, "C10": -0.21}, "work_function_eV": {"clean": 5.95, "with_it": 4.93}, "d_band_centre_of_the_bonded_atoms_when_clean_eV": -2.18, "largest_move_of_a_slab_atom_Å": 0.33, "wavenumbers_cm-1": "182 201 232 335 349 358 391 422 432 446 540 583 621 727 819 835 846 859 912 926 992 1163 1181 1201 1281 1363 1377 1408 2859 2966 3028 3032 3039", "structure_Å": "C1 0.00 0.00 1.20; C2 -0.77 0.73 2.13; H3 -0.26 1.54 2.67; C4 -1.97 0.16 2.85; H5 -2.60 1.00 3.20; H6 -1.61 -0.34 3.78; C7 -2.86 -0.82 2.11; H8 -3.77 -1.09 2.66; C9 -2.38 -1.74 1.15; C10 -1.31 -3.29 1.33; H11 -1.23 -3.41 2.41; Pt(s) 1.65 0.12 0.13; Pt(s) -0.52 -1.68 0.27; Pt(s) -1.15 1.37 0.06; Pt(s) -3.41 -0.30 0.05; Pt(s) -3.09 -3.43 0.26; Pt(s) -0.38 -4.48 0.05"}}, "doubts": ["Some of these results are doubtful; see the notes after them."], "notes_on_the_results": {"doubts": ["On a rigid slab the saddle has no imaginary mode, so its lowest one is left out of the rates."]}, "run_times": ["a search for a fragment's poses with the learned potential PET-MAD (87 atoms): 696 s on 16 vCPUs (AMD EPYC).", "a search for a step's saddles with the learned potential PET-MAD (87 atoms): 573 s on 16 vCPUs (AMD EPYC).", "rev-vdW-DF2 search for a saddle and its ends in our DFT code, with the learned potential PET-MAD choosing the steps (87 atoms): 2,411 s on 16 vCPUs (Intel Xeon).", "rev-vdW-DF2 relaxation of a slab in our DFT code (76 atoms): 85 s on 16 vCPUs (Intel Xeon).", "rev-vdW-DF2 single point on a slab in our DFT code, with a search for lower electronic states, 3 runs (76 to 87 atoms): 26 to 519 s each on 16 vCPUs (AMD EPYC, Intel Xeon).", "r²SCAN+rVV10 single point on a slab in our DFT code, with a search for lower electronic states, 2 runs (76 to 87 atoms): 201 to 234 s each on 16 vCPUs (AMD EPYC).", "optB88-vdW single point on a slab in our DFT code, with a search for lower electronic states, 2 runs (76 to 87 atoms): 106 to 284 s each on 16 vCPUs (AMD EPYC, Intel Xeon).", "RPBE single point on a slab in our DFT code, with a search for lower electronic states, 2 runs (76 to 87 atoms): 88 to 103 s each on 16 vCPUs (AMD EPYC, Intel Xeon).", "searches for saddles and their ends with a learned potential, and not DFT (87 atoms): 15 s on one shared H100.", "rev-vdW-DF2 force constants of an adsorbate by finite differences in our DFT code, 2 runs (87 atoms): 807 to 816 s each on 16 vCPUs (AMD EPYC)."]}